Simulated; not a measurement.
{"formula": "NiRh2Pd2", "space_group": "P-3m1", "property": "band gap", "method": {"name": "HSE06, without phonons or spin–orbit coupling", "program": "dft", "known_error": "In our tests HSE06 closed several narrow gaps, of up to 0.3 eV, and an optical one of 0.75 eV. A zero can also be false where the real crystal has a lower symmetry."}, "notes": ["The remaining notes are on the crystal's structure and ground state.", "r²SCAN can give a metal moments that are too large, or that the real one lacks, and can choose the wrong order."], "caution": "The crystal's structure or ground state is in some doubt; see the notes after the results.", "structure": {"cell": {"a": 2.713, "c": 10.888}, "sites": [["Ni", "1a", 0, 0, 0], ["Rh", "2d", "1/3", "2/3", 0.4011], ["Pd", "2d", "1/3", "2/3", 0.8099]], "relaxed_in": "r²SCAN", "starting_structure": "a calculated one from the Alexandria database"}, "values": {"band_gap_eV": 0.0}, "ground_state": {"method": "r²SCAN", "program": "dft", "energy_above_hull_meV_per_atom": 79, "band_gap_eV": 0.0, "magnetic_order": "ferromagnetic", "kind_of_order_is_decided_in_this_method": false}, "notes_on_the_results": {"notes": ["Neither spin has a gap at the Fermi level in HSE06.", "The remaining notes are on the crystal's structure and ground state.", "The magnetic order is undecided, since the lowest states are too close to rank with confidence.", "The ground state leaves out spin–orbit coupling, which is strong on Rh, and can change or remove the moments, and with them the order and any gap."]}, "run_times": {"this_property": ["HSE06 single point with band energies (5 atoms, 300 k-points, bands at 7 k-points, spin-polarised): 54 s on 16 vCPUs (AMD EPYC).", "HSE06 single point (5 atoms, 300 k-points, spin-polarised): 15 s on 16 vCPUs (AMD EPYC).", "Together these used 18 vCPU-minutes."]}}